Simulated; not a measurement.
{"formula": "Hf2ZrNiPd3As4", "space_group": "Pm", "property": "Bader charges", "method": {"name": "r²SCAN, with Bader's analysis of the density", "program": "our DFT code", "known_error": "In our tests on over 100 crystals, our DFT code's and VASP's mean charges of an element differed by 0.01 e in the median, and by about 0.3 e at most, in perchlorates, where our DFT code's match a calculation with all the electrons."}, "notes": ["Sites are numbered by element in the order of the structure's list, and are given only where an element's atoms differ by 0.05 e or more.", "A Bader charge is not an oxidation state: in a salt it's usually smaller, and in an alloy it also counts how the atoms share the space.", "Our own script averages the atoms' charges, and gives any maximum of the density on a bond between two like atoms of a non-metal or metalloid to those atoms.", "Electrons between the atoms, as in an electride, count as an atom's unless the density has a maximum there.", "The values leave out spin–orbit coupling."], "structure": {"cell": {"a": 6.571, "b": 3.874, "c": 7.593, "beta": 89.9}, "sites": [["Hf", "1a", 0, 0, 0], ["Hf", "1b", 0.4273, 0.5, 0.4912], ["Zr", "1a", 0.5048, 0, 0.8716], ["Ni", "1b", 0.3335, 0.5, 0.1267], ["Pd", "1a", 0.118, 0, 0.6134], ["Pd", "1a", 0.5909, 0, 0.2435], ["Pd", "1b", 0.8202, 0.5, 0.7396], ["As", "1a", 0.2001, 0, 0.2933], ["As", "1a", 0.7147, 0, 0.5528], ["As", "1b", 0.2189, 0.5, 0.8222], ["As", "1b", 0.7232, 0.5, 0.0658]], "relaxed_in": "r²SCAN", "starting_structure": "a calculated one from the Open Quantum Materials Database"}, "values": {"mean_charges_e": {"Hf": 1.74, "Zr": 1.63, "Ni": -0.17, "Pd": -0.48, "As": -0.88}, "charges_of_unlike_sites_e": {"Hf1": 1.7, "Hf2": 1.79, "Pd1": -0.43, "Pd2": -0.49, "Pd3": -0.51, "As1": -0.7, "As2": -0.77, "As3": -1.15, "As4": -0.9}, "mean_basin_volumes_Å3": {"Hf": 13.9, "Zr": 13.6, "Ni": 13.1, "Pd": 18.3, "As": 21.0}}, "ground_state": {"method": "r²SCAN", "program": "our DFT code", "energy_above_hull_meV_per_atom": 18, "magnetic_order": "none"}, "run_times": {"this_property": ["Our DFT code, r²SCAN single point with Bader charges (11 atoms, 448 k-points): 37 s on 16 vCPUs (AMD EPYC)."]}}